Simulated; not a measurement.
{"formula": "Tl3U2TiSe6", "space_group": "C2/m", "property": "band gap", "method": {"name": "HSE06, without phonons or spin–orbit coupling", "program": "dft", "known_error": "We have no test on such magnets, and in our tests on four magnetic dioxides of actinides HSE06 missed the measured gap by 0.3 eV on average."}, "notes": ["The least direct gap is taken within one spin.", "Spin–orbit coupling, which is left out, may narrow or close this gap.", "In our tests on 202 insulators with thallium, it took 0.15 eV off the gap in the median, and up to 1.0.", "HSE06 can hold up moments and open a false gap in a compound that is really a metal, as many with one d electron or a mixed valence are.", "HSE06 with spin–orbit coupling isn't set up here for magnets.", "Coordinates of k are in the reciprocal axes of the conventional cell.", "The remaining notes are on the crystal's structure and ground state.", "A partly filled 5f shell has several states in r²SCAN, and a calculation can end in one that is up to 0.1 eV per atom above the lowest, with another gap and another ranking of the magnetic orders.", "The ground state's moments on uranium are the spins alone, without the orbital moments that spin–orbit coupling brings. The real moments on uranium, and their order, may be quite different, or they may vanish.", "r²SCAN puts the filled 5f levels of uranium too high and the empty ones too low, which can close a gap, and then makes its magnetic order unreliable.", "Without a U, r²SCAN+rVV10 can turn an insulating sulfide or selenide with moments into a metal, as r²SCAN did GaV₄S₈ in our tests, though most such metals had no gap in HSE06 either.", "r²SCAN+rVV10 can give a metal moments that are too large, or that the real one lacks, and can choose the wrong order."], "caution": "Some of these results are doubtful; see the notes after them.", "values": {"band_gap_eV": 0.29, "gap_type": "indirect", "valence_top_at": "zone-boundary point k = (0, 0, 0.5)", "conduction_bottom_at": "zone-boundary point k = (0, 1, 0.5)", "least_direct_gap_eV": 0.48, "least_direct_gap_at": "zone-boundary point k = (0, 1, 0.5)", "band_gap_with_spin_orbit_eV": null}, "structure": {"cell": {"a": 7.047, "b": 12.2, "c": 8.095, "beta": 106.95}, "sites": [["Tl", "2a", 0, 0, 0], ["Tl", "4g", 0, 0.3273, 0], ["U", "4h", 0, 0.1652, 0.5], ["Ti", "2d", 0, 0.5, 0.5], ["Se", "4i", 0.2547, 0, 0.7089], ["Se", "8j", 0.2237, 0.3427, 0.7019]], "relaxed_in": "r²SCAN+rVV10", "starting_structure": "a calculated one from the Alexandria database"}, "ground_state": {"method": "r²SCAN+rVV10", "program": "dft", "energy_above_hull_meV_per_atom": 33, "band_gap_eV": 0.0, "band_gap_with_spin_orbit_eV": 0.0, "magnetic_order": "ferromagnetic", "kind_of_order_is_decided_in_this_method": false}, "notes_on_the_results": {"notes": ["Both edges belong to the majority spin.", "HSE06's state is the lower of two that were found with the d or f orbitals filled differently, by 1 meV per atom.", "The remaining notes are on the crystal's structure and ground state.", "The magnetic order is undecided, since the lowest states are too close to rank with confidence.", "Spin–orbit coupling takes the ground state's density of states at the Fermi level from 0.24 to 0.29 per eV per atom."]}, "run_times": {"this_property": ["HSE06 single point with band energies (12 atoms, 48 k-points, bands at 7 k-points, spin-polarised): 41 min on 16 vCPUs (Intel Xeon).", "HSE06 single point with band energies, 2 runs (12 atoms, 48 k-points, spin-polarised): 37 min (bands at 7 k-points) and 37 min (bands at 8 k-points) on 32 vCPUs (Intel Xeon).", "PBEsol+U single point, 2 runs (12 atoms, 8 k-points, spin-polarised): 19 s to 1.7 min each on 4 vCPUs (Intel Xeon).", "PBEsol+U search for the lowest filling of the orbitals (12 atoms, 8 k-points, spin-polarised, light settings): 10 min on 4 vCPUs (Intel Xeon).", "Together these used 51 vCPU-hours."]}}